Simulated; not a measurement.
{"formula": "Ag2CrO4", "space_group": "Pnma", "property": "the gap and the moments in a hybrid functional", "method": {"name": "a hybrid functional, starting from the crystal as relaxed in r²SCAN", "program": "dft", "settings": {"hybrid": "r2SCANh"}, "run_in": "r²SCANh", "as_run": ["The DFT code calculated the crystal as relaxed in r²SCAN, with no atom moved, in r²SCANh, which has 10% exact exchange at every range, with the rest of exchange and correlation from r²SCAN."], "in_general": "Bands and any moments are made self-consistent in the hybrid from the ground state's magnetic order, with atoms held and without spin–orbit coupling. The less a crystal screens, the more exact exchange it needs. In our tests against 125 nonmagnetic solids' measured gaps, HSE06 was mostly nearer where PBE0 gave under 5 eV, which averaged 0.5 too wide. PBE0 was nearer above. Beyond 6.5 eV both fell short. The DFT code gives the levels and the moments, and our own scripts find the band edges among them."}, "notes": ["The DFT code calculated the crystal as relaxed in r²SCAN, with no atom moved, in r²SCANh, which has 10% exact exchange at every range, with the rest of exchange and correlation from r²SCAN."], "values": {"band_gap_by_r²SCANh_in_eV": 2.2}, "structure": {"cell": {"a": 10.028, "b": 6.942, "c": 5.51}, "sites": [["Ag", "4a", 0, 0, 0], ["Ag", "4c", 0.1355, 0.25, 0.5086], ["Cr", "4c", 0.3176, 0.25, 0.0223], ["O", "4c", 0.1534, 0.25, 0.0782], ["O", "4c", 0.3496, 0.25, 0.729], ["O", "8d", 0.1152, 0.5566, 0.6482]], "relaxed_in": "r²SCAN", "starting_structure": "a measured one from the Crystallography Open Database"}, "notes_on_the_results": {"notes": ["Band gap (r²SCANh): 2.20 eV, indirect, from Γ to the zone-boundary point k = (0, 0.5, 0.5). The least direct gap is 2.29 eV, at a point near k = (0, 0, 0.29). r²SCAN's own gap is 1.49 eV, and its least direct gap is 1.58 eV. Here k is in the reciprocal axes of the conventional cell."]}, "run_times": {"this_calculation": ["r²SCANh single point with band energies (28 atoms, 54 k-points, bands at 7 k-points): 68 s on 16 vCPUs (AMD EPYC)."]}}